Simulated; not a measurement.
{"formula": "MnCr2O4", "space_group": "Pnma", "property": "relaxed structure and formation energy", "method": {"name": "r²SCAN+U (U = 1.7 eV on Mn and 1 eV on Cr)", "program": "dft", "known_error": "On oxides and halides with a U in our tests, it missed measured formation enthalpies by 0.03 eV per atom and volumes by 1% on average. Its competing phases and elements may have used any of our builds. Put on one zero, their energies agreed within 0.13 meV per atom in nine of ten, but about one magnetic run in fifty ended in another state."}, "notes": ["A learned potential took the relaxation's first steps, and DFT finished it. No distortion of lower symmetry was looked for, except any that an order of spins or orbitals brings, so the crystal may be unstable against one.", "The hull is built from a list of measured and predicted phases of these elements, in the same method. Most of those were relaxed by a learned potential and then loosely by DFT, which in a few left the potential's cell as it was.", "The energies of the metals with a U, and of O₂, F₂ and Cl₂, each have a shift that is fitted to measured formation enthalpies.", "A label such as Cr1 counts that element's sites, in the structure's order.", "The formation energy is relative to Mn's fitted energy, Cr's fitted energy and O₂'s fitted energy.", "Its gap is called direct or indirect in the zone of the magnetic cell, which is twice as large as the crystal's primitive cell and folds its bands.", "In our tests on oxides, the gap in r²SCAN with a U missed measured ones by 0.5 eV on average, and was about as often too wide as too narrow.", "r²SCAN+U can choose the wrong magnetic order, or give one to a crystal that really has none."], "caution": "Some of these results are doubtful; see the notes after them.", "structure": {"cell": {"a": 8.993, "b": 2.902, "c": 10.441}, "sites": [["Mn", "4c", 0.2422, 0.25, 0.1583], ["Cr", "4c", 0.0552, 0.25, 0.3832], ["Cr", "4c", 0.0903, 0.25, 0.9008], ["O", "4c", 0.0903, 0.25, 0.5712], ["O", "4c", 0.3014, 0.25, 0.8308], ["O", "4c", 0.3818, 0.25, 0.5345], ["O", "4c", 0.4582, 0.25, 0.2843]], "relaxed_in": "r²SCAN+U (U = 1.7 eV on Mn and 1 eV on Cr)", "before_relaxation": {"source": "a calculated one from the Open Quantum Materials Database", "space_group": "Pnma", "cell": {"a": 8.975, "b": 2.94, "c": 10.518}, "sites": [["Mn", "4c", 0.2412, 0.25, 0.1584], ["Cr", "4c", 0.0578, 0.25, 0.3838], ["Cr", "4c", 0.0884, 0.25, 0.8996], ["O", "4c", 0.0895, 0.25, 0.5729], ["O", "4c", 0.2995, 0.25, 0.8276], ["O", "4c", 0.3787, 0.25, 0.5326], ["O", "4c", 0.4621, 0.25, 0.2849]]}}, "values": {"formation_energy_eV_per_atom": -2.262, "energy_above_hull_meV_per_atom": 75, "band_gap_eV": 3.01, "gap_is_direct": false, "least_direct_gap_eV": 3.04, "density_g_per_cm3": 5.43, "volume_Å3_per_atom": 9.73, "magnetic_order": "antiferromagnetic", "kind_of_order_is_decided_in_this_method": true, "net_moment_μB_per_formula_unit": 0.0, "dimensions_of_bonding": 3, "is_polar": false, "nearest_neighbours_Å": {"Cr–O": 1.94, "Mn–O": 2.24}, "neighbours": {"Mn": "8 O at 2.24 to 2.62 Å, 2 Cr at 2.85 and 2.89 Å and 2 Mn at 2.90 Å", "Cr1 and Cr2": "6 O at 1.94 to 2.03 Å [CrO₆ octahedron, angles 83 to 100°]", "O1, O2 and O3": "3 Cr at 1.99 to 2.03 Å and 2 Mn at 2.24 to 2.35 Å", "O4": "3 Cr (2 at 1.94 and 1 at 1.95 Å) and 2 Mn at 2.35 and 2.62 Å"}, "shortest_distances_of_other_pairs_Å": {"Cr–Cr": 2.9}, "lowest_mixture_of_other_formulas": [{"formula": "Mn6Cr9O20", "space_group": "R-3m", "share_of_atoms": 0.833, "formation_energy_eV_per_atom": -2.297, "structure_is_from": "the Materials Project"}, {"formula": "Cr2O3", "space_group": "R-3c", "share_of_atoms": 0.159, "formation_energy_eV_per_atom": -2.375, "structure_is_from": "the Materials Project"}, {"formula": "Cr", "share_of_atoms": 0.008}]}, "measured": ["Measured on MnCr2O4 (Fd-3m): band gap 2.5 eV (single crystal, 10 K, optical conductivity onset from reflectivity).", "Measured on MnCr2O4 (phase not stated): density 4.97 g/cm³ (293 K, cubic).", "Measured on MnCr2O4 (cubic, Fd-3m): density 4.97 g/cm³ (293 K).", "Measured on MnCr2O4 (Fd-3m): net moment 0.157 μB/atom (roughly, in a non-collinear spiral order, at 5 K, from magnetisation curves, on a powder).", "Measured on MnCr2O4 (Fd-3m): saturation moment per atom 0.176 μB.", "Measured on MnCr2O4 (Fd-3m): volume 10.72 Å³/atom (diffraction)."], "notes_on_the_results": {"notes": ["Through its 8 O, Mn shares faces with 2 Mn and 2 Cr, edges with 5 Cr, and corners with 2 Mn and 8 Cr. Through its 6 O, Cr1 shares faces with 2 Mn, edges with 4 Cr, and corners with 6 Mn and 4 Cr (Cr–O–Cr 120 to 131°). Through its 6 O, Cr2 shares edges with 5 Mn and 4 Cr, and corners with 2 Mn and 4 Cr (Cr–O–Cr 120 to 131°).", "The crystal lies 75 meV per atom above another structure of this formula, a measured one (COD 9012051) in space group Fd-3m. That structure has a formation energy of −2.337 eV per atom and 10.9 Å³ per atom, and is listed with 14 atoms in its primitive cell. On its own mesh of k-points, that structure's gap is 2.9 eV in r²SCAN+U (a full calculation may find another magnetic order, and a gap that differs by about 1 eV).", "The relaxed crystal is itself among the listed phases, one built by analogy with a form of MnV₂O₄.", "The lowest calculated mixture of competing phases rests on the fitted energy of Cr, with which that metal's compounds are usually off by 0.1 eV for each of its atoms, and seldom by over 0.3. Alloys and other metal-rich compounds of Cr are left out in r²SCAN+U, and one of them might lower the mixture.", "Occupations of the d shells' natural orbitals, out of 1 for each spin, with U = 1 eV on Cr and 1.7 eV on Mn: Mn, majority 0.99 × 5 and minority 0.07, 0.06 × 2, 0.05, 0.03; Cr1, majority 0.98 × 3, 0.32, 0.31 and minority 0.24, 0.23, 0.11, 0.09 × 2; Cr2, majority 0.98 × 3, 0.32, 0.31 and minority 0.24 × 2, 0.10, 0.09 × 2."]}, "run_times": {"relaxation_and_ground_state": ["The learned potential PET-OMat, first guess at the structure, which DFT may not use (28 atoms): 10 s on 4 vCPUs (AMD EPYC).", "r²SCAN+U single point, 20 runs (28 atoms, spin-polarised): from 38 s (40 k-points, light settings) to 69 s (48 k-points, light settings) on 4 vCPUs (Intel Xeon), summing to 17 min.", "r²SCAN+U single point, 51 runs (spin-polarised): from 8 s (28 atoms, 40 k-points, light settings) to 81 s (56 atoms, 84 k-points) on 16 vCPUs, summing to 18 min.", "r²SCAN+U relaxation, 2 runs (spin-polarised): 13 s (28 atoms, 40 k-points, 6 steps) and 85 s (56 atoms, 24 k-points, 5 steps) on 16 vCPUs.", "r²SCAN+U single point with band energies, 3 runs (56 atoms, 84 k-points, spin-polarised): from 1.9 min (bands at 56 k-points) to 2.1 min (bands at 44 k-points) on 16 vCPUs (Intel Xeon), summing to 6.2 min.", "Together these used 8.0 vCPU-hours."]}}